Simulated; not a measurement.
{"material": "amorphous SiO₂/largely crystalline HfO₂ with an oxide layer of 50% Ga and 50% Tc", "family": "dipole layers between amorphous silica and largely crystalline hafnia", "design": {"dopant": "Ga", "codopant": "Tc", "share": 50}, "added_cations_1e14_per_cm2": {"Ga": 3.63, "Tc": 3.63}, "method": "Learned potentials made this structure. NEP89 quenched the two films, and PET-MAD relaxed them, and then, with every mass set to 25 u, melted the middle of the stack at 5000 K, held it at 3200 K for 4.5 ps, cooled it to 1400 K in 9 ps and then to 100 K, and relaxed it. r²SCAN at 500 eV (PAW, Γ point, dipole correction) then relaxed it for up to 12 steps, towards 0.12 eV/Å. Atoms tagged 0 stayed where the potentials put them, and those tagged 2 moved as one body. The undoped stacks' and crystalline oxides' values were calculated beforehand in the DFT code, with the same PAW files. A threshold shift is the vacuum step of a blank, which is the same stack with a layer of HfO₂, less this stack's. In trials with Tc alone, no chain of bonds joined the silica to the hafnia in 8 of 11 cells. The shift of such a cell is that of two separate faces with the oxide between them, and not of a bonded gate stack.", "check_against_measurements": "This method missed its check: for six elements, differences between mean shifts were 0.32 V off, where 0.25 was allowed and predicting no change gives 0.44. That supports a large change's direction, and not its size. The other quantities are unchecked. No measured shift was compared for Ga. No measured shift was compared for Tc.", "limits": "There is no silicon channel, gate metal or fixed charge, and the layer was put at the interface by hand. The potentials have no explicit long-range electrostatics. PET-MAD's energies favour large dipoles more than r²SCAN's do, so it probably exaggerates differences between layers. The slab's free faces can set its gap. The melt's height is fixed by an assumed volume for each oxide, which the added thickness mostly repeats.", "note": "This is one small glass. Its step scatters from glass to glass by 0.6 to 1.2 V, depending on the layer, so only the mean of many is a prediction. A state's shares are as the DFT code divides it among the atoms, and another division would give other shares.", "zero_of_the_shifts": "The blank only adds HfO₂ to HfO₂, which should shift nothing, yet its vacuum step lies 0.26 ± 0.05 V from that of the stack with no layer, for an unknown cause. So the zero of these shifts is unsure by about that much, and those from the blank were mostly more negative than the measured ones. This layer's mean shift is negative from the blank and positive from the stack with no layer, so the calculation doesn't show which way it moves a threshold.", "threshold_shift_of_all_cells_V": {"mean": -0.066, "standard_error": 0.079, "cells": 108, "mean_from_the_stack_with_no_layer": 0.228}, "r2SCAN": {"vacuum_step_hafnia_less_silica_eV": -2.553, "slab_gap_eV": 1.635, "highest_filled_state_shares": {"O": 0.95, "Si": 0.03, "Hf": 0.0, "Tc": 0.01, "Ga": 0.01}, "lowest_empty_state_shares": {"O": 0.49, "Si": 0.0, "Hf": 0.01, "Tc": 0.48, "Ga": 0.02}, "threshold_shift_V": 1.537, "largest_force_left_eV_per_angstrom": 0.802, "dopants": {"Ga": {"effective_coordination_number": 3.86, "oxygen_bond_angstrom": 1.849, "share_of_its_oxygens_on_Si": 0.36, "share_of_its_oxygens_on_Hf": 0.43}, "Tc": {"effective_coordination_number": 3.9, "oxygen_bond_angstrom": 1.709, "share_of_its_oxygens_on_Si": 0.06, "share_of_its_oxygens_on_Hf": 0.25}}, "Si_O_Si_bridges": 45, "oxygens_on_one_Si": 6, "O_O_bonds": 0}, "structure_from_the_learned_potentials": {"cell_angstrom": [10.5, 10.5, 31.0], "elements": "O Si O O O Si Si Si Si O O Si O O O O Si O O O O O O Si O Si O O O O O Si O O O O Si O O Si O O Si O Si Si O O O Si Si Si Si O Si Si O Si O O O Si Si O O O O O O O O O O Hf O O O Hf Hf Hf O O O Hf O O O O Hf Hf Hf Hf O Hf Hf O O O O O Hf Hf O O O Hf Hf Hf O O O O O O O Hf O O O O O O O Hf O O Hf Hf Hf O O Hf O O O O Hf O O O O O O Hf Tc O O O O O O O O O O Tc O Tc Ga O O O O Ga O O Tc O O Ga O Ga", "tags": "1001110111111100000110001101011101111010101110000101000111010000011100012222111221212111111121221122212122212222111211122112121221112211221122121111111111111111111111111111", "positions_angstrom": [[5.445, 8.681, 9.435], [4.524, 10.298, 6.101], [1.972, 4.996, 6.647], [3.4, 10.16, 10.362], [4.531, 4.93, 10.847], [5.963, 2.25, 11.178], [3.104, 3.962, 7.218], [9.393, 8.169, 12.357], [6.192, 7.674, 10.499], [1.21, 8.737, 10.296], [8.747, 4.937, 11.621], [1.848, 7.271, 13.143], [6.673, 0.783, 11.362], [7.046, 3.408, 10.756], [4.598, 0.019, 7.739], [3.506, 0.895, 5.438], [0.924, 6.164, 7.113], [7.426, 4.479, 6.494], [9.435, 8.549, 8.811], [1.5, 0.342, 11.998], [7.299, 8.716, 11.059], [1.912, 10.171, 7.043], [0.801, 6.593, 8.682], [9.848, 1.529, 6.446], [0.344, 7.872, 13.008], [8.073, 6.858, 14.769], [3.828, 8.836, 5.877], [7.758, 3.158, 13.405], [4.62, 3.964, 6.55], [10.146, 4.68, 13.885], [3.967, 7.622, 15.574], [0.072, 7.737, 9.662], [3.237, 8.404, 8.396], [0.538, 4.903, 16.493], [5.19, 2.542, 12.537], [2.669, 8.636, 12.599], [2.21, 9.53, 11.305], [7.57, 10.186, 7.695], [7.649, 5.41, 14.17], [2.565, 8.672, 6.921], [9.112, 9.799, 12.253], [9.697, 3.078, 6.852], [8.658, 4.479, 13.204], [5.085, 7.302, 11.623], [4.32, 5.937, 12.09], [2.15, 1.126, 6.321], [9.974, 0.565, 7.759], [9.91, 5.659, 6.729], [6.497, 2.114, 7.082], [4.639, 4.029, 9.559], [7.138, 0.727, 6.511], [7.886, 10.219, 11.231], [8.919, 4.444, 7.2], [8.658, 4.427, 8.819], [4.135, 9.626, 9.024], [7.811, 4.78, 10.241], [4.999, 5.314, 13.388], [0.26, 5.653, 15.081], [6.092, 4.233, 8.697], [2.705, 6.191, 12.268], [2.488, 2.455, 7.217], [8.942, 10.105, 8.577], [6.124, 3.7, 7.153], [1.508, 7.546, 6.439], [8.492, 1.073, 5.666], [6.997, 6.259, 10.112], [8.712, 0.315, 9.978], [9.66, 7.333, 10.948], [3.309, 4.565, 8.683], [6.03, 0.002, 5.565], [0.724, 1.404, 5.588], [4.8, 2.445, 9.976], [3.687, 2.716, 23.744], [5.437, 3.832, 24.025], [0.19, 5.242, 23.543], [5.43, 5.203, 25.494], [0.562, 7.091, 20.463], [7.209, 0.164, 21.447], [7.136, 5.473, 21.327], [7.19, 1.249, 25.135], [7.188, 10.492, 23.553], [8.956, 4.089, 21.819], [1.936, 10.453, 25.507], [5.462, 2.735, 20.209], [7.184, 7.966, 23.736], [7.206, 1.521, 19.857], [5.278, 7.973, 18.039], [2.482, 8.148, 17.928], [1.998, 8.412, 19.959], [3.699, 0.293, 21.444], [0.059, 5.447, 21.446], [2.107, 2.899, 20.023], [3.675, 5.243, 23.544], [8.78, 2.776, 20.172], [8.941, 3.831, 24.028], [8.934, 5.206, 25.495], [6.782, 6.678, 19.512], [5.448, 4.065, 21.884], [8.942, 10.453, 25.505], [5.438, 10.454, 25.508], [5.435, 9.084, 24.035], [3.813, 5.38, 21.459], [3.684, 10.492, 23.551], [7.187, 9.124, 20.146], [0.19, 2.716, 23.746], [3.681, 6.494, 25.129], [1.938, 3.833, 24.032], [0.179, 0.296, 21.403], [0.189, 10.494, 23.547], [0.183, 7.968, 23.739], [5.441, 2.396, 25.554], [1.93, 7.646, 25.558], [3.744, 1.658, 19.92], [9.244, 3.261, 18.115], [5.38, 9.346, 21.922], [3.689, 1.247, 25.135], [0.374, 8.405, 16.783], [5.504, 6.621, 21.686], [8.794, 6.619, 21.407], [1.94, 2.396, 25.562], [5.435, 7.644, 25.557], [1.365, 9.976, 14.823], [9.064, 9.315, 21.833], [7.182, 6.496, 25.124], [1.927, 4.409, 21.808], [7.18, 5.242, 23.539], [5.373, 8.091, 20.253], [8.935, 9.084, 24.031], [0.189, 1.245, 25.135], [5.448, 2.667, 18.033], [3.388, 6.987, 20.371], [9.077, 8.141, 20.033], [7.191, 2.717, 23.741], [8.931, 7.646, 25.556], [8.929, 1.352, 21.693], [0.179, 9.497, 19.762], [1.933, 9.084, 24.032], [3.683, 7.967, 23.745], [8.54, 9.025, 18.035], [1.944, 9.364, 21.812], [1.934, 5.204, 25.505], [8.939, 2.397, 25.562], [0.299, 4.42, 19.754], [0.183, 6.498, 25.128], [3.946, 8.494, 16.998], [5.488, 1.35, 21.71], [3.804, 4.143, 19.915], [2.948, 1.585, 14.179], [7.14, 7.3, 16.022], [1.608, 6.436, 14.554], [7.555, 2.099, 16.328], [1.91, 1.443, 21.584], [8.227, 7.683, 13.377], [8.858, 9.517, 15.286], [1.854, 2.718, 18.094], [1.514, 0.812, 13.794], [4.083, 10.123, 16.633], [6.409, 3.243, 16.728], [5.984, 3.796, 13.545], [9.132, 6.49, 18.444], [10.291, 0.648, 16.996], [0.092, 1.733, 19.828], [5.383, 3.432, 15.361], [7.373, 6.65, 17.725], [7.141, 4.042, 19.935], [9.556, 6.695, 15.406], [9.643, 9.522, 16.76], [7.076, 4.794, 17.156], [0.242, 1.854, 14.12], [0.199, 2.138, 17.906], [3.8, 9.486, 19.887], [10.097, 4.975, 18.038]]}, "structure_after_r2SCAN": {"cell_angstrom": [10.5, 10.5, 31.0], "elements": "O Si O O O Si Si Si Si O O Si O O O O Si O O O O O O Si O Si O O O O O Si O O O O Si O O Si O O Si O Si Si O O O Si Si Si Si O Si Si O Si O O O Si Si O O O O O O O O O O Hf O O O Hf Hf Hf O O O Hf O O O O Hf Hf Hf Hf O Hf Hf O O O O O Hf Hf O O O Hf Hf Hf O O O O O O O Hf O O O O O O O Hf O O Hf Hf Hf O O Hf O O O O Hf O O O O O O Hf Tc O O O O O O O O O O Tc O Tc Ga O O O O Ga O O Tc O O Ga O Ga", "tags": "1001110111111100000110001101011101111010101110000101000111010000011100012222111221212111111121221122212122212222111211122112121221112211221122121111111111111111111111111111", "positions_angstrom": [[5.456, 8.705, 9.451], [4.524, 10.298, 6.101], [1.972, 4.996, 6.647], [3.438, 10.272, 10.305], [4.578, 5.066, 10.814], [5.998, 2.361, 11.252], [3.104, 3.962, 7.218], [9.509, 8.374, 12.349], [6.276, 7.753, 10.5], [1.262, 8.772, 10.231], [8.847, 5.041, 11.598], [1.976, 7.528, 13.061], [6.721, 0.897, 11.407], [7.065, 3.535, 10.827], [4.598, 0.019, 7.739], [3.506, 0.895, 5.438], [0.924, 6.164, 7.113], [7.426, 4.479, 6.494], [9.435, 8.549, 8.811], [1.381, 0.567, 11.562], [7.372, 8.82, 11.048], [1.912, 10.171, 7.043], [0.801, 6.593, 8.682], [9.848, 1.529, 6.446], [0.458, 8.093, 12.999], [8.365, 7.119, 14.811], [3.828, 8.836, 5.877], [7.831, 3.436, 13.491], [4.62, 3.964, 6.55], [10.321, 4.905, 13.853], [4.555, 8.507, 15.551], [0.101, 7.766, 9.652], [3.237, 8.404, 8.396], [0.939, 5.109, 16.375], [5.29, 2.632, 12.658], [2.704, 8.943, 12.548], [2.202, 9.687, 11.184], [7.57, 10.186, 7.695], [7.881, 5.718, 14.168], [2.565, 8.672, 6.921], [9.203, 9.985, 12.191], [9.697, 3.078, 6.852], [8.797, 4.699, 13.207], [5.24, 7.395, 11.687], [4.387, 6.064, 12.065], [2.15, 1.126, 6.321], [9.974, 0.565, 7.759], [9.91, 5.659, 6.729], [6.497, 2.114, 7.082], [4.65, 4.09, 9.571], [7.138, 0.727, 6.511], [7.922, 10.339, 11.219], [8.919, 4.444, 7.2], [8.658, 4.427, 8.819], [4.135, 9.626, 9.024], [7.869, 4.853, 10.25], [4.986, 5.414, 13.397], [0.536, 5.867, 14.999], [6.092, 4.233, 8.697], [2.797, 6.462, 12.143], [2.488, 2.455, 7.217], [8.942, 10.105, 8.577], [6.124, 3.7, 7.153], [1.508, 7.546, 6.439], [8.492, 1.073, 5.666], [7.074, 6.338, 10.093], [8.702, 0.396, 9.93], [9.73, 7.443, 10.995], [3.309, 4.565, 8.683], [6.03, 0.002, 5.565], [0.724, 1.404, 5.588], [4.805, 2.537, 10.092], [4.475, 3.159, 23.709], [6.225, 4.276, 23.991], [0.978, 5.686, 23.509], [6.218, 5.646, 25.46], [1.32, 7.519, 20.417], [7.99, 0.525, 21.397], [7.874, 5.895, 21.284], [7.978, 1.692, 25.1], [7.975, 10.936, 23.518], [9.74, 4.512, 21.801], [2.724, 10.896, 25.472], [6.243, 3.138, 20.191], [7.972, 8.41, 23.701], [7.982, 1.885, 19.854], [5.869, 8.585, 18.023], [3.044, 8.868, 17.893], [2.764, 8.861, 19.957], [4.479, 0.74, 21.427], [0.811, 5.863, 21.389], [2.889, 3.318, 19.98], [4.463, 5.686, 23.509], [9.542, 3.156, 20.177], [9.728, 4.274, 23.994], [9.721, 5.649, 25.461], [7.292, 6.953, 19.427], [6.218, 4.497, 21.854], [9.73, 10.897, 25.47], [6.225, 10.897, 25.474], [6.222, 9.527, 24.001], [4.584, 5.809, 21.411], [4.472, 10.935, 23.517], [7.979, 9.458, 20.071], [0.977, 3.159, 23.711], [4.468, 6.938, 25.094], [2.725, 4.277, 23.997], [0.962, 0.734, 21.392], [0.976, 10.937, 23.513], [0.971, 8.411, 23.704], [6.229, 2.839, 25.52], [2.717, 8.09, 25.524], [4.515, 2.081, 19.894], [9.939, 3.54, 18.135], [6.186, 9.773, 21.878], [4.476, 1.69, 25.1], [1.093, 8.895, 16.135], [6.259, 7.062, 21.682], [9.533, 7.026, 21.29], [2.728, 2.839, 25.527], [6.223, 8.087, 25.522], [1.195, 10.977, 14.454], [9.834, 9.732, 21.794], [7.97, 6.94, 25.09], [2.695, 4.848, 21.757], [7.968, 5.685, 23.505], [6.11, 8.503, 20.206], [9.723, 9.527, 23.997], [0.977, 1.688, 25.101], [6.273, 2.965, 18.054], [4.14, 7.409, 20.319], [9.909, 8.576, 19.96], [7.979, 3.16, 23.706], [9.718, 8.089, 25.521], [9.7, 1.757, 21.694], [0.976, 9.951, 19.769], [2.721, 9.527, 23.997], [4.47, 8.41, 23.71], [9.546, 9.35, 17.946], [2.723, 9.798, 21.809], [2.722, 5.647, 25.471], [9.726, 2.84, 25.527], [1.019, 4.844, 19.695], [0.971, 6.941, 25.094], [4.566, 9.244, 17.045], [6.273, 1.771, 21.694], [4.588, 4.561, 19.882], [2.266, 2.702, 13.263], [7.531, 7.583, 16.12], [1.855, 6.678, 14.462], [8.178, 2.405, 16.138], [2.693, 1.886, 21.573], [8.406, 8.017, 13.475], [9.188, 10.002, 15.31], [2.595, 3.125, 18.067], [1.112, 1.502, 13.094], [4.762, 10.893, 16.819], [7.085, 3.544, 16.657], [6.053, 3.968, 13.575], [9.769, 6.818, 18.449], [10.986, 1.063, 16.918], [0.879, 2.145, 19.828], [5.838, 3.773, 15.491], [8.028, 6.898, 17.727], [7.921, 4.427, 19.927], [9.866, 6.925, 15.416], [10.359, 9.956, 16.514], [7.855, 5.05, 17.077], [-0.383, 2.242, 13.01], [0.952, 2.497, 17.891], [4.554, 9.927, 19.898], [10.69, 5.286, 17.998]]}, "run_times": ["melt and quench of 2 cells with the learned potential PET-MAD, 64 runs (172 atoms): 3,094 to 6,171 s each on 4 vCPUs (AMD EPYC, Intel Xeon).", "r²SCAN relaxation, 128 runs (172 atoms): 133 to 1,219 s each on 16 vCPUs (AMD EPYC, Intel Xeon).", "HSE06 single point, 4 runs (172 atoms): 680 to 1,584 s each on 16 vCPUs (AMD EPYC, Intel Xeon)."]}